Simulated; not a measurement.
{"formula": "LaAlTe2", "space_group": "Pm", "property": "Seebeck coefficient against doping and temperature", "of": {"carriers": "electrons"}, "method": {"name": "Boltzmann equation at a constant relaxation time, on r²SCAN's bands with spin–orbit coupling and without rVV10", "program": "The DFT code and BoltzTraP2 26.3.1", "known_error": "In our tests on 18 doped crystals with gaps under 1 eV in r²SCAN, it missed 76 measured coefficients by 24 μV/K in the median, and nine in ten by under 100."}, "notes": ["BoltzTraP2 interpolated the bands from 620 k-points that symmetry leaves distinct, and misses further points near the edges by about 1 meV.", "The undoped values hang on the gap, and the coefficient above all on the assumption that electrons and holes have the same relaxation time. At 300 K they hold only for a perfect crystal, since a real one's defects can outnumber so few carriers.", "Each mass is that of one parabolic band with as many electrons and the same conductivity or Seebeck coefficient. Those are of the electrons alone, and count the undoped crystal's own among them.", "The values without an axis are for grains of all orientations side by side. In so low a symmetry the axes are the conductivity's principal ones, which are found anew at each doping and temperature.", "While one sign of carrier conducts, the coefficient depends on how the relaxation time changes with energy, and not on its length. The second set of values has scattering in proportion to the density of states, which in doped crystals missed measurements by more, nearly always falling short, and sometimes had the wrong sign.", "Doping only moves the Fermi level in the static crystal's bands, which is crude at 10²¹ per cm³. Phonon drag and polarons are left out, and whether the crystal can be so doped or so heated isn't calculated.", "The remaining notes are on the crystal's structure and ground state.", "Without spin–orbit coupling, a narrow gap in r²SCAN+rVV10 of a compound of Sb, Te, Hg or Tl can be too wide as well as too narrow."], "caution": "Some of these results are doubtful; see the notes after them.", "values": {"net_doping_per_cm3": [1e+18, 1e+19, 1e+20, 1e+21], "seebeck_coefficient_microvolt_per_K": {"300 K": [-459, -266, -108, -50], "600 K": [-421, -379, -206, -93], "900 K": [28, -327, -273, -126]}, "seebeck_coefficient_with_scattering_by_density_of_states_microvolt_per_K": {"300 K": [-402, -214, -59, -2], "600 K": [-96, -290, -115, -12], "900 K": [221, -55, -162, -33]}, "seebeck_coefficient_by_axis_microvolt_per_K": {"best conducting": {"300 K": [-462, -268, -103, -53], "600 K": [-508, -375, -199, -96], "900 K": [192, -397, -270, -128]}, "second": {"300 K": [-462, -268, -115, -49], "600 K": [-282, -388, -218, -96], "900 K": [-192, -226, -283, -133]}, "third": {"300 K": [-443, -252, -111, -43], "600 K": [-452, -376, -206, -75], "900 K": [-62, -348, -263, -103]}}, "conductivity_over_relaxation_time_1e18_per_ohm_m_s": {"300 K": [0.059, 0.59, 5.5, 45], "600 K": [0.067, 0.55, 5.3, 42], "900 K": [0.4, 0.6, 4.7, 38]}, "conductivity_over_relaxation_time_by_axis_1e18_per_ohm_m_s": {"best conducting": {"300 K": [0.098, 0.97, 9.3, 68], "600 K": [0.1, 0.89, 8.5, 64], "900 K": [0.64, 0.88, 7.4, 58]}, "second": {"300 K": [0.051, 0.5, 4.9, 47], "600 K": [0.07, 0.5, 5.0, 43], "900 K": [0.42, 0.66, 4.6, 40]}, "third": {"300 K": [0.029, 0.28, 2.4, 21], "600 K": [0.029, 0.25, 2.4, 18], "900 K": [0.15, 0.26, 2.1, 15]}}, "undoped_seebeck_coefficient_microvolt_per_K": {"300 K": 313, "600 K": 152, "900 K": 93}, "undoped_seebeck_coefficient_with_scattering_by_density_of_states_microvolt_per_K": {"300 K": 700, "600 K": 354, "900 K": 238}, "undoped_seebeck_coefficient_by_axis_microvolt_per_K": {"best conducting": {"300 K": 613, "600 K": 343, "900 K": 237}, "second": {"300 K": -146, "600 K": -140, "900 K": -124}, "third": {"300 K": 159, "600 K": 24, "900 K": -1}}, "undoped_conductivity_over_relaxation_time_1e18_per_ohm_m_s": {"300 K": 0.00016, "600 K": 0.046, "900 K": 0.42}, "undoped_conductivity_over_relaxation_time_by_axis_1e18_per_ohm_m_s": {"best conducting": {"300 K": 0.00027, "600 K": 0.078, "900 K": 0.7}, "second": {"300 K": 0.00015, "600 K": 0.043, "900 K": 0.4}, "third": {"300 K": 6.9e-05, "600 K": 0.017, "900 K": 0.15}}, "undoped_carriers_of_each_sign_per_cm3": {"300 K": 830000000000000.0, "600 K": 2.8e+17, "900 K": 3e+18}, "fermi_level_above_the_conduction_band_bottom_eV": {"300 K": [-0.07, -0.01, 0.09, 0.3], "600 K": [-0.2, -0.08, 0.06, 0.28], "900 K": [-0.27, -0.19, 0.0, 0.25]}, "conductivity_mass_in_electron_masses": {"300 K": [0.48, 0.48, 0.51, 0.62], "600 K": [0.51, 0.52, 0.53, 0.67], "900 K": [0.58, 0.58, 0.6, 0.75]}, "seebeck_mass_in_electron_masses": {"300 K": [0.77, 0.77, 0.85, 1.7], "600 K": [0.96, 0.97, 1.1, 1.6], "900 K": [1.2, 1.2, 1.3, 1.6]}, "highest_power_factor_over_relaxation_time_1e10_W_per_m_K2_s": {"300 K": 12, "600 K": 37, "900 K": 61}, "doping_at_that_power_factor_per_cm3": {"300 K": 6e+20, "600 K": 7e+20, "900 K": 8e+20}, "seebeck_coefficient_at_that_power_factor_microvolt_per_K": {"300 K": -62, "600 K": -106, "900 K": -137}, "with_a_coefficient_of_at_least_100_microvolt_per_K": {"highest_power_factor_over_relaxation_time_1e10_W_per_m_K2_s": {"300 K": 6.7}, "doping_at_that_power_factor_per_cm3": {"300 K": 1e+20}, "seebeck_coefficient_at_that_power_factor_microvolt_per_K": {"300 K": -100}}, "gap_of_these_bands_eV": 0.47}, "structure": {"cell": {"a": 4.488, "b": 4.405, "c": 6.33, "beta": 110.51}, "sites": [["La", "1a", 0, 0, 0], ["Al", "1b", 0.3173, 0.5, 0.399], ["Te", "1a", 0.7184, 0, 0.4174], ["Te", "1b", 0.4232, 0.5, 0.8425]], "relaxed_in": "r²SCAN+rVV10", "starting_structure": "a calculated one from the Alexandria database"}, "ground_state": {"method": "r²SCAN+rVV10", "program": "dft", "energy_above_hull_meV_per_atom": 54, "magnetic_order": "none"}, "notes_on_the_results": {"notes": ["The undoped crystal's own electrons and holes change the coefficient by 10 μV/K or more up to 10¹⁸ per cm³ at 600 K and up to 10¹⁹ at 900 K, and the second set's often at heavier doping and lower temperature too. Those values, of which some even have their sign reversed, hang on the gap, and on giving electrons and holes the same relaxation time. r²SCAN usually makes a gap too narrow. HSE06 gives these bands a gap of 0.56 eV.", "The bands have a gap of 0.47 eV, against a gap of 0.54 eV without spin–orbit coupling. r²SCAN puts empty f bands too low and filled ones too high, so these results would be unreliable if the narrow f bands of La lay near a band edge, which this calculation doesn't tell.", "Within 0.3 eV of their bottom, the conduction bands have minima at a point near k = (0.01, 0, −0.38) (2 valleys), at a point near k = (0, 0.5, 0.27) (2 valleys, in one spin–orbit branch, 0.12 eV higher), at a point near k = (0.01, 0.5, −0.27) (2 valleys, in one spin–orbit branch, 0.14 eV higher), at the zone-boundary point k = (0.5, 0, −0.5) (one valley, 0.15 eV higher) and further off at other points. Here k is in the reciprocal axes of the conventional cell. Valleys with a barrier of under 15 meV between them count as one. Where the coupling parts the spins, a valley that is named for a point may lie beside it.", "The highest power factor is sought among the dopings of 10¹⁷ to 10²¹ per cm³ that give the coefficient the carriers' own sign, and leave the Fermi level within 0.5 eV of the gap. At 300 K its coefficient is under 100 μV/K in size, so the carriers' own conduction of heat would leave a poor thermoelectric."]}, "run_times": {"this_property": ["r²SCAN single point, 2 runs (4 atoms): 10 s (72 k-points) and 17 s (350 k-points) on 4 vCPUs (AMD EPYC).", "r²SCAN single point with band energies, 3 runs (4 atoms, 200 k-points): from 15 s (bands at 10 k-points) to 32 s (bands at 306 k-points) on 4 vCPUs (AMD EPYC), summing to 63 s.", "r²SCAN+SOC single point with band energies, 3 runs (4 atoms, 160 k-points): from 21 s (bands at 259 k-points) to 31 s (bands at 108 k-points) on 16 vCPUs (Intel Xeon), summing to 79 s.", "BoltzTraP2, band interpolation and Boltzmann transport (4 atoms, 8 bands, 620 irreducible k-points): 9 s on 4 vCPUs (AMD EPYC).", "BoltzTraP2, band interpolation and search for valleys (4 atoms, 8 bands, 620 irreducible k-points): 5 s on 4 vCPUs (AMD EPYC).", "Together these used 28 vCPU-minutes."]}}